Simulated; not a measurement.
{"formula": "K2AuBi", "space_group": "Cmcm", "property": "Mössbauer parameters", "of": {"nucleus": "197Au"}, "method": {"name": "r²SCAN+rVV10", "program": "dft", "known_error": "Those of linear gold(I) were 11 to 38% too small, and those of square-planar gold(III) up to 1.9 mm/s off, most of all where the measured one is near zero."}, "notes": ["Spin–orbit coupling is left out, which can move the gradients at and beside Au and Bi. In our tests it moved some heavy elements' by next to nothing, and Bi's in Bi₂Se₃ by over half.", "The line was fitted to shifts from −1.47 to +2.45 mm/s, so one outside that range may be further off.", "The remaining notes are on the crystal's structure and ground state.", "With spin–orbit coupling a gap in r²SCAN+rVV10 is usually too narrow, so it needn't be nearer the real one than the gap without."], "caution": "The crystal's structure or ground state is in some doubt; see the notes after the results.", "structure": {"cell": {"a": 10.576, "b": 7.872, "c": 6.583}, "sites": [["K", "8g", 0.1702, 0.3214, 0.25], ["Au", "4a", 0, 0, 0], ["Bi", "4c", 0, 0.721, 0.25]], "relaxed_in": "r²SCAN+rVV10", "starting_structure": "a calculated one from the Materials Project"}, "values": {"sites": {"Au": {"isomer_shift_mm_per_s": null, "quadrupole_splitting_mm_per_s": -4.51, "Vzz_1e21_V_per_m2": -42.5, "asymmetry": 0.04, "Vzz_axis": "towards a neighbouring Bi"}}}, "ground_state": {"method": "r²SCAN+rVV10", "program": "dft", "energy_above_hull_meV_per_atom": 0, "magnetic_order": "none"}, "notes_on_the_results": {"notes": ["The parameters are for atoms at rest. Velocities are for the γ ray of 77.3 keV. The splitting has the sign of eQVzz, for the ground level's tabulated quadrupole moment Q of +547 mb (Stone, IAEA, INDC(NDS)-0833, 2021).", "At Au the isomer shift comes out as +3.44 mm/s.", "By Löwdin's projections in the DFT code, Au's d orbitals hold 9.81 electrons, and dxy + dx²−y² − (dxz + dyz)/2 − dz² is +0.13, with z along the axis of Vzz. These counts move charge from anions to cations, so they compare only between sites with like neighbours, and to about 0.03 electron. A positive imbalance makes Vzz more positive, but uneven p orbitals, which aren't counted, often outweigh it.", "The isomer shift is against a source in Pt, from the density at the nucleus by a straight line that is fitted to the measured shifts of 12 sites. It misses those by nearly a fifth of their range, so the shift isn't given as a value.", "The remaining notes are on the crystal's structure and ground state.", "Spin–orbit coupling narrows the gap in r²SCAN+rVV10 little, if at all. In our tests on such compounds of Pb, Bi or Po, that gap was typically 20 to 30% narrower than HSE06's, which may itself be too wide."]}, "run_times": {"this_property": ["r²SCAN+rVV10 single point with electric field gradients (8 atoms, 144 k-points): 20 s on 4 vCPUs (Intel Xeon).", "r²SCAN+rVV10 single point (8 atoms, 144 k-points): 14 s on 4 vCPUs (AMD EPYC).", "Together these used 2.3 vCPU-minutes."]}}